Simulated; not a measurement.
{"formula": "NpOSe", "space_group": "P4/nmm", "property": "relaxed structure and formation energy", "method": {"name": "r²SCAN", "program": "dft", "known_error": "On compounds of Pa to Cm in our tests, with or without rVV10, it missed over 50 measured formation enthalpies by 0.07 to 0.08 eV per atom and 147 volumes by 2.2% on average."}, "notes": ["A learned potential took the relaxation's first steps, and DFT finished it. No distortion of lower symmetry was looked for, except any that an order of spins or orbitals brings, so the crystal may be unstable against one.", "The values with spin–orbit coupling rest on a further run, with no atom moved and the spins started along c. All the others leave it out. With Pa to Cm we haven't tested the coupling's effect on the formation energy against measurement, and it can differ much between functionals and between programs.", "The hull is built from a list of measured and predicted phases of these elements, in the same method. Most of those were relaxed by a learned potential and then loosely by DFT, which in a few left the potential's cell as it was.", "In our tests the cohesive energies of Th to Cm missed by up to 1 eV per atom.", "The formation energy is relative to α-Np, O₂ molecules and trigonal Se.", "Our list of phases has no other structure of this formula, so none was compared.", "A partly filled 5f shell has several states in r²SCAN, and a calculation can end in one that is up to 0.1 eV per atom above the lowest, with another gap and another ranking of the magnetic orders.", "The moments on neptunium are the spins alone, without the orbital moment, which opposes the spin and is usually as large or larger. The real moments on neptunium, and their order, may be quite different, or they may vanish.", "Neptunium has no stable isotope, so this crystal is radioactive.", "Without a U, r²SCAN can turn an insulating oxide or halide with moments into a metal.", "r²SCAN can give a metal moments that are too large, or that the real one lacks, and can choose the wrong order."], "caution": "Some of these results are doubtful; see the notes after them.", "values": {"formation_energy_eV_per_atom": -2.744, "energy_above_hull_meV_per_atom": 0, "cohesive_energy_eV_per_atom": 5.99, "band_gap_eV": 0.0, "states_at_fermi_level_per_eV_per_atom": 0.06, "unenhanced_sommerfeld_coefficient_mJ_per_K2_per_mol_of_atoms": 0.14, "density_g_per_cm3": 10.38, "volume_Å3_per_atom": 17.71, "magnetic_order": "ferromagnetic", "kind_of_order_is_decided_in_this_method": false, "net_moment_μB_per_formula_unit": 3.0, "formation_energy_with_spin_orbit_eV_per_atom": -2.733, "band_gap_with_spin_orbit_eV": 0.0, "states_at_fermi_level_with_spin_orbit_per_eV_per_atom": 0.05, "dimensions_of_bonding": 3, "is_polar": false, "nearest_neighbours_Å": {"Np–O": 2.33, "Np–Se": 3.03}, "neighbours": {"Np": "4 O at 2.33 Å and 5 Se (4 at 3.03 and 1 at 3.17 Å) [1 more Se at 3.86 Å]", "O": "4 Np at 2.33 Å", "Se": "5 Np (4 at 3.03 and 1 at 3.17 Å)"}, "shortest_distances_of_other_pairs_Å": {"Np–Np": 3.77}, "lowest_mixture_of_other_formulas": [{"formula": "NpO2", "space_group": "Fm-3m", "share_of_atoms": 0.5, "formation_energy_eV_per_atom": -3.689, "structure_is_from": "the Materials Project"}, {"formula": "NpSe2", "space_group": "Pbcm", "share_of_atoms": 0.5, "formation_energy_eV_per_atom": -1.69, "structure_is_by_analogy": true}], "energy_above_that_mixture_meV_per_atom": -55}, "measured": ["Measured at 100 K: a = 3.872 Å and c = 6.924 Å (Jin et al., Journal of Solid State Chemistry, 2009; COD 1563680). The relaxed volume is 2.4% larger. In the measured cell, the relaxed fractional coordinates put every atom within 0.04 Å of its measured place.", "Measured: volume 17.31 Å³/atom (100 K, diffraction)."], "structure": {"origin_choice": 2, "cell": {"a": 3.887, "c": 7.033}, "sites": [["Np", "2c", 0.25, 0.25, 0.1836], ["O", "2a", 0.75, 0.25, 0], ["Se", "2c", 0.25, 0.25, 0.6341]], "relaxed_in": "r²SCAN", "before_relaxation": {"source": "a measured one from the Crystallography Open Database", "space_group": "P4/nmm", "origin_choice": 2, "cell": {"a": 3.872, "c": 6.924}, "sites": [["Np", "2c", 0.25, 0.25, 0.1883], ["O", "2a", 0.75, 0.25, 0], ["Se", "2c", 0.25, 0.25, 0.6327]]}}, "notes_on_the_results": {"notes": ["The states at the Fermi level are averaged over about 0.1 eV. Its bands overlap so little that this average may be what gives it most of them, so they and the Sommerfeld coefficient are only rough.", "Through its 4 O and 5 Se, Np shares faces with 4 Np, edges with 8 Np, and corners with 4 Np.", "The relaxed crystal is itself among the listed phases, one from the Materials Project, and the Materials Project or the COD lists a sample in its space group.", "The magnetic order is undecided, since the lowest states are too close to rank with confidence.", "A distortion to a lower symmetry strains the crystal by up to 0.3% and shifts atoms by up to 0.02 Å, which is averaged out in the structure that is given.", "It has no gap, as the valence and conduction bands overlap, by at least 0.12 eV. r²SCAN puts the filled 5f levels of neptunium too high and the empty ones too low, which can close a gap, and then makes its magnetic order unreliable.", "With spin–orbit coupling it has no gap, as the valence and conduction bands, of both spins together, overlap by at least 0.10 eV. Without it there is none, as they overlap by at least 0.12 eV. The two overlaps come from different k-points, so a change in them needn't all be the coupling's."]}, "run_times": {"relaxation_and_ground_state": ["r²SCAN single point, 20 runs: from 15 s (6 atoms, 100 k-points, spin-polarised) to 78 s (6 atoms, 448 k-points, spin-polarised, light settings) on 4 vCPUs, summing to 13 min.", "r²SCAN single point, 10 runs (12 atoms, spin-polarised): from 11 s (200 k-points, light settings) to 50 s (420 k-points) on 16 vCPUs (AMD EPYC), summing to 3.4 min.", "r²SCAN relaxation, 4 runs (spin-polarised): from 41 s (6 atoms, 384 k-points, 7 steps) to 94 s (12 atoms, 192 k-points, 7 steps) on 16 vCPUs (AMD EPYC), summing to 4.7 min.", "r²SCAN single point with band energies, 5 runs (6 atoms, 810 k-points, spin-polarised): from 25 s (bands at 22 k-points) to 38 s (bands at 550 k-points) on 16 vCPUs (AMD EPYC), summing to 2.8 min.", "r²SCAN single point with density of states (6 atoms, 160 k-points, 1,280-point k-mesh for the density of states, spin-polarised): 20 s on 16 vCPUs (AMD EPYC).", "r²SCAN+SOC single point with density of states (6 atoms, 160 k-points, 1,280-point k-mesh for the density of states): 65 s on 16 vCPUs (AMD EPYC).", "r²SCAN+SOC single point with band energies (6 atoms, 160 k-points, bands at 19 k-points): 2.0 min on 4 vCPUs (AMD EPYC).", "Together these used 4.3 vCPU-hours."]}}